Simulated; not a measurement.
{"formula": "Gd3VO7", "space_group": "C222_1", "property": "band gap and magnetic moments under pressure", "method": {"name": "r²SCAN, from cells of slightly less and more volume with the shape and atoms relaxed, at 0 K", "program": "dft", "known_error": "In our tests of r²SCAN on nine mostly stiff crystals without moments, the gap's dE/d ln V was on average 1.0 eV from the measured one and its dE/dP 7 meV per GPa, though a soft crystal's error per GPa can be many times that, and those tests say nothing of a magnet's slopes."}, "notes": ["The remaining notes are on the crystal's structure and ground state.", "The gap in r²SCAN is typically 20 to 30% too narrow, by our tests.", "r²SCAN can choose the wrong magnetic order, or give one to a crystal that really has none."], "caution": "Some of these results are doubtful; see the notes after them.", "structure": {"cell": {"a": 7.574, "b": 10.435, "c": 7.337}, "sites": [["Gd", "4a", 0.0502, 0, 0], ["Gd", "8c", 0.2306, 0.2726, 0.7631], ["V", "4a", 0.5086, 0, 0], ["O", "4b", 0, 0.1296, 0.25], ["O", "4b", 0, 0.556, 0.25], ["O", "4b", 0, 0.8604, 0.25], ["O", "8c", 0.1612, 0.3776, 0.0475], ["O", "8c", 0.1961, 0.3777, 0.4795]], "relaxed_in": "r²SCAN", "starting_structure": "a guess, made by putting other elements into another crystal's structure, and relaxing or resizing it with learned potentials"}, "values": {"gap_slope_with_pressure_meV_per_GPa": -0.3, "gap_slope_with_log_volume_eV": 0.04, "least_direct_gap_slope_with_log_volume_eV": -0.81, "log_moment_slope_with_log_volume": 0.03, "hydrostatic_bulk_modulus_GPa": 144}, "ground_state": {"method": "r²SCAN", "program": "dft", "energy_above_hull_meV_per_atom": 75, "band_gap_eV": 1.75, "magnetic_order": "antiferromagnetic", "kind_of_order_is_decided_in_this_method": false}, "notes_on_the_results": {"notes": ["With 2% less and more volume (steps of 0.02 in ln V), and the shape and atoms relaxed, in the same magnetic order, the pressure changes by +3.01 and −2.76 GPa, which is a bulk modulus of 144 GPa. Each 1% of volume changes a by 0.49%, b by 0.29% and c by 0.22%.", "The r²SCAN gap changes by −2 meV when squeezed and by 0 meV when stretched, so dE/d ln V is 0.04 eV and dE/dP is −0.3 meV per GPa. The two sides differ, so that slope is rough.", "The least direct gap changes by +15 meV when squeezed and by −17 meV when stretched, so its dE/d ln V is −0.81 eV and its dE/dP is 5.6 meV per GPa.", "The integral of the spin density's size, which is 1.92 μB per atom, changes by −0.05% when squeezed and by +0.05% when stretched, so d ln m/d ln V is 0.03.", "A small strain leads to a lower energy, so the structure may be unstable, and these results are for it with its symmetry kept.", "A slope of under 1 eV in the volume is within the method's error, so even its sign is unsure.", "The remaining notes are on the crystal's structure and ground state.", "Learned potentials relaxed some other structures of this formula and put them higher, and DFT didn't calculate them, so one may still be lower.", "The magnetic order is undecided, since the lowest states are too close to rank with confidence.", "The gap depends on the order: in r²SCAN and on the same k-points, another state, with a net moment of 7.0 μB per formula unit, has a gap that is 0.13 eV narrower."]}, "run_times": {"this_property": ["r²SCAN relaxation in a fixed cell, 6 runs (22 atoms, 128 k-points, spin-polarised): from 68 s (2 steps) to 2.5 min (5 steps) on 16 vCPUs (AMD EPYC), summing to 11 min.", "r²SCAN single point with band energies, 3 runs (22 atoms, 128 k-points, bands at 42 k-points, spin-polarised): 50 to 60 s each on 16 vCPUs (AMD EPYC), summing to 2.7 min.", "Together these used 3.6 vCPU-hours."]}}